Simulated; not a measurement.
{"formula": "Na2CePuBr8", "space_group": "P2/m", "property": "refractive index and optical absorption", "method": {"name": "r²SCAN+U by independent particles, moved to HSE06's gap, without excitons, local fields, phonons or spin–orbit coupling", "program": "dft", "known_error": "We have no test on magnets, and in our tests on 54 other crystals with direct gaps over 1.2 eV, it missed the refractive index measured below the gap by 3% on average."}, "notes": ["Spin–orbit coupling, which is left out, splits a partly filled f shell, and may change the gap and this spectrum markedly.", "The onsets share the error of HSE06's gap. We have no test on such magnets, and in our tests on four magnetic dioxides of actinides HSE06 missed the measured gap by 0.3 eV on average.", "The remaining notes are on the crystal's structure and ground state.", "A partly filled 5f shell has several states in r²SCAN, and a calculation can end in one that is up to 0.1 eV per atom above the lowest, with another gap and another ranking of the magnetic orders.", "r²SCAN puts the filled 5f levels of plutonium too high and the empty ones too low, so the real gap may be much wider than r²SCAN's, as it was by 1.5 to 2 eV in our tests of three dioxides.", "With spin–orbit coupling a gap in r²SCAN+U is usually too narrow, so it needn't be nearer the real one than the gap without.", "r²SCAN+U can choose the wrong magnetic order, or give one to a crystal that really has none."], "caution": "Some of these results are doubtful; see the notes after them.", "values": {"refractive_index_at_long_wavelengths": 1.71, "electronic_permittivity": 2.92, "refractive_index_at_589_nm": 1.73, "refractive_index_at_589_nm_by_polarisation": {"at 38° from a": 1.69, "along b": 1.75, "at 41° from c": 1.76}, "birefringence_at_long_wavelengths": 0.066, "birefringence_at_589_nm": 0.072, "abbe_number": 40, "onset_of_direct_absorption_at_1_per_μm_eV": 4.99, "onset_above_band_gap_eV": 1.52, "onset_of_direct_absorption_at_10_per_μm_eV": 5.96, "direct_absorption_at_589_nm_per_μm": 0, "efficiency_of_an_ideal_solar_cell_0.5_μm_thick_by_direct_absorption_percent": 0.0}, "structure": {"cell": {"a": 6.713, "b": 8.818, "c": 7.022, "beta": 92.57}, "sites": [["Na", "2i", 0, 0.253, 0], ["Ce", "1g", 0.5, 0, 0.5], ["Pu", "1h", 0.5, 0.5, 0.5], ["Br", "2m", 0.2358, 0, 0.1684], ["Br", "2n", 0.2384, 0.5, 0.1697], ["Br", "4o", 0.2683, 0.2543, 0.6571]], "relaxed_in": "r²SCAN+U (U = 1 eV on Ce)", "starting_structure": "a calculated one from the Alexandria database"}, "ground_state": {"method": "r²SCAN+U", "program": "dft", "energy_above_hull_meV_per_atom": 29, "magnetic_order": "antiferromagnetic"}, "notes_on_the_results": {"notes": ["Every transition is moved up by 2.41 eV, which makes the least direct gap 3.48 eV, as in HSE06. That is also its band gap, to within 0.02 eV.", "The transition across r²SCAN+U's least direct gap is forbidden or nearly so: its Kane energy 2|p|²/m is under 0.01 eV. No transition at that point up to 3.0 eV higher has a mean Kane energy of 1 eV.", "Direct absorption that is under 1 per μm, but can still matter in a thick piece, begins at the least direct gap of 3.48 eV.", "Some polarisation reaches 1 per μm at 4.42 eV, but from 4.50 to 4.93 eV none does, and only at 5.14 eV do they all. The first polarisation lies along b and the last nearly perpendicular to the ab plane, 90° apart. In between, the strongest absorption falls back to 0.08 per μm, at 4.74 eV.", "Up to 10 eV, the mean ε₂, smoothed by 0.1 eV, has 5 peaks, of which the lowest in energy and the most prominent are 0.36 at 5.3 eV, 1.2 at 6.5 eV, 3.9 at 8.0 eV and 3.3 at 9.0 eV.", "The shift exceeds the gap that it corrects, so the strength of the absorption near the edge is uncertain. Where that absorption is strong, the index is uncertain too, even at long wavelengths. In a magnet one shift for all transitions is crude, and those within an ion's own shell, which colour many such crystals, are missing. With Pu, spin–orbit coupling could lower the edge by anything from almost nothing to about 1.2 eV, and no value from this spectrum is corrected for that. If p, d or f levels of Pu form a band edge, spin–orbit coupling mixes them, which can brighten a weak or forbidden transition, though not one that parity forbids, and can shrink the spread between polarisations. r²SCAN+U misplaces the f levels of Ce and Pu, so the transitions from or to them are unreliable.", "A weaker band lies below the main absorption, and the onset at 1 per μm may be either's.", "The remaining notes are on the crystal's structure and ground state.", "The ground state's moments on plutonium are the spins alone, without the orbital moments that spin–orbit coupling brings. The real moments on plutonium, and their order, may be quite different, or they may vanish.", "Relaxing the crystal in its magnetic order failed or led to another order, so its structure is not its own minimum."]}, "run_times": {"this_property": ["HSE06 single point with band energies, with its SCF unconverged, 2 runs (24 atoms, 12 k-points, bands at 6 k-points, spin-polarised): 2.5 to 4.4 min each on 32 vCPUs (Intel Xeon).", "PBEsol+U single point, 2 runs (24 atoms, 4 k-points, spin-polarised): 43 s to 4.8 min each on 4 vCPUs (Intel Xeon).", "PBEsol+U search for the lowest filling of the orbitals (24 atoms, 4 k-points, spin-polarised, light settings): 7.8 min on 4 vCPUs (Intel Xeon).", "HSE06 single point with band energies (24 atoms, 12 k-points, bands at 6 k-points, spin-polarised): 41 min on 32 vCPUs (Intel Xeon).", "r²SCAN+U single point with independent-particle optics, 2 runs (24 atoms, 48 k-points, spin-polarised): 12 min (1 k-point for the optics, 88 empty bands) and 47 min (189 empty bands, k·p interpolation between the k-points) on 16 vCPUs (Intel Xeon).", "Together these used 42 vCPU-hours."]}}